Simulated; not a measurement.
{"formula": "Mo2As3P", "space_group": "Cm", "property": "plasma frequency and Fermi velocity", "method": {"name": "r²SCAN", "program": "The DFT code and BoltzTraP2 26.3.1", "known_error": "In our tests on 28 metals, its plasma frequencies missed the measured ones by 13% in the median and were mostly too high, most of all in the magnets Fe and FeSn, at 1.7 and 2.6 times the measured."}, "notes": ["BoltzTraP2 interpolated the bands from 614 irreducible k-points. The sums over the Fermi surface are at 300 K, without spin–orbit coupling. The plasma frequency is Drude's, unscreened. All electrons are taken to have one mean free path λ, which isn't calculated. Correlations that make electrons heavier are left out."], "structure": {"cell": {"a": 8.931, "b": 3.292, "c": 7.675, "beta": 119.76}, "sites": [["Mo", "2a", 0, 0, 0], ["Mo", "2a", 0.3173, 0, 0.417], ["As", "2a", 0.0281, 0, 0.6832], ["As", "2a", 0.5628, 0, 0.3165], ["As", "2a", 0.7567, 0, 0.1045], ["P", "2a", 0.3127, 0, 0.7395]], "relaxed_in": "r²SCAN", "starting_structure": "a calculated one from the Materials Project"}, "values": {"plasma_frequency_eV": 2.59, "rms_fermi_velocity_1e5_m_per_s": 4.05, "resistivity_times_mean_free_path_1e-16_ohm_m2": 31.2, "lowest_plasma_frequency_eV": 1.79, "highest_plasma_frequency_eV": 3.59, "resistivity_times_mean_free_path_along_best_axis_1e-16_ohm_m2": 17.4, "resistivity_times_mean_free_path_along_worst_axis_1e-16_ohm_m2": 51.7}, "ground_state": {"method": "r²SCAN", "program": "dft", "energy_above_hull_meV_per_atom": 39, "magnetic_order": "none"}, "notes_on_the_results": {"notes": ["The plasma frequency is 3.59 eV at 15° from c, 2.02 at 15° from the normal to the bc plane and 1.79 along b, with a root mean square of 2.59. On their own k-mesh, these sums have 0.26 states per eV and atom at the Fermi level.", "The resistivity times λ is 17.4 × 10⁻¹⁶ Ω m² at 10° from c, 51.3 at 10° from the normal to the bc plane and 51.7 along b, with a harmonic mean of 31.2."]}, "run_times": {"this_property": ["r²SCAN single point with band energies (6 atoms, 480 k-points, bands at 221 k-points): 22 s on 4 vCPUs (AMD EPYC).", "r²SCAN single point with band energies, 2 runs (6 atoms, 480 k-points): 14 s (bands at 320 k-points) and 18 s (bands at 614 k-points) on 16 vCPUs (AMD EPYC).", "BoltzTraP2, band interpolation and Boltzmann transport, 2 runs (6 atoms, 3 bands): 3 s (221 irreducible k-points) and 3 s (614 irreducible k-points) on 4 vCPUs (AMD EPYC).", "Together these used 10 vCPU-minutes."]}}